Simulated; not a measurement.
{"formula": "MgWO4", "space_group": "P2/c", "property": "the elastic constants, and the bulk, shear and Young's moduli", "method": {"name": "small strains, starting from the crystal as relaxed in rVV10", "program": "VASP 6.6.1", "run_in": "rVV10", "as_run": ["VASP strained the relaxed crystal, in rVV10."], "in_general": "The cell is strained slightly along each independent direction, its atoms are relaxed, and the elastic constants are read from the stresses, in the ground state's own method and magnetic order. The moduli are Hill's means for a dense polycrystal at 0 K. They say how a perfect crystal gives at first, and nothing of when it yields or breaks. Our DFT code, VASP or ABINIT gives the forces and stresses, and our own scripts fit the constants to them. Outside our DFT code they also relax the atoms, and they correct VASP's stress for its cutoff."}, "notes": ["VASP strained the relaxed crystal, in rVV10."], "values": {"bulk_modulus_in_GPa": 141, "shear_modulus_in_GPa": 63, "Young's_modulus_in_GPa": 164}, "structure": {"cell": {"a": 4.72, "b": 5.752, "c": 4.987, "beta": 90.47}, "sites": [["Mg", "2e", 0, 0.1712, 0.25], ["W", "2f", 0.5, 0.6829, 0.25], ["O", "4g", 0.2419, 0.1217, 0.5987], ["O", "4g", 0.2824, 0.392, 0.064]], "relaxed_in": "rVV10", "starting_structure": "a measured one from the Crystallography Open Database"}, "notes_on_the_results": {"notes": ["Elastic constants in GPa (atoms relaxed under strains of about 1%, x along a and y in the plane of a and b): C₁₁ = 215, C₁₂ = 97.8, C₁₃ = 97.6, C₂₂ = 215, C₂₃ = 90.0, C₃₃ = 274, C₄₄ = 72.6, C₅₅ = 85.9, C₆₆ = 41.7, C₁₅ = 9.6, C₂₅ = −4.4, C₃₅ = 21.2, C₄₆ = −21.3.", "A polycrystal, by Hill's mean: bulk modulus 141 GPa, shear modulus 62.9 GPa, Young's modulus 164 GPa, Poisson's ratio 0.31."]}, "run_times": {"this_calculation": ["The learned potential PET-OMat, finite-difference Hessian to precondition DFT's relaxation, 9 runs (12 atoms): 10 to 17 s each on 4 vCPUs, summing to 1.9 min.", "VASP, rVV10 relaxation in a fixed cell for the elastic constants, 9 runs (12 atoms, 150 k-points): from 3.5 min (2 steps) to 8.3 min (5 steps) on 16 vCPUs, summing to 51 min.", "Together these used 14 vCPU-hours."]}}